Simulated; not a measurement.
{"formula": "KNa3MoO5", "space_group": "C2/m", "property": "orbital make-up of the electronic states", "method": {"name": "r²SCAN, with Löwdin's projections of the states", "program": "our DFT code", "known_error": "In our tests on 61 crystals, our DFT code and VASP agreed within 0.05 eV on a centre and 1 point on a share nine times in ten, but another choice of orbitals often changes a share by 10 to 60% of itself, and typically moves a centre by 0.1 eV, or by 0.3 for an early metal's d and 0.7 for a metal's p."}, "notes": ["Our DFT code projects the states on free atoms' orbitals, made orthogonal by Löwdin's method, and our own script averages over energy, so counts and shares are approximate.", "A shell's centre is the mean energy of the middle 80% of its filled states, over all its element's atoms, and its marks are the means around their 10% and 90% points. Its count includes its share of the bonds, so a formally empty shell has one too.", "What a shell has below the lowest energy that is counted, as in the 2s bands of N, O and F, is left out, so its count can be short.", "Energies are from the valence-band top, and states are counted down to −12 eV, or −17 for K 3p. A shell may have gaps between its marks, so its centre is a mean and needn't be a level. Weight in a distant band can pull a mark far out, and the centre too.", "The shares of the highest filled and the lowest empty state are means over any states that are degenerate with them. Those within 0.3 eV can differ, since a flatter band nearby can outweigh that state.", "The rest of the states lies in shells that aren't named, such as most elements' outer s, or in no orbital, as between the atoms. Most metals' empty p shells aren't projected on, so their neighbours' counts and shares take in part of that weight.", "The remaining notes are on the crystal's structure and ground state.", "In a wide-gap oxide of Ti, V, Nb, Ta, Mo or W, the gap in r²SCAN is typically 0 to 15% below the measured edge of absorption, by our tests."], "structure": {"cell": {"a": 8.934, "b": 7.439, "c": 9.015, "beta": 104.07}, "sites": [["K", "4g", 0, 0.2493, 0], ["Na", "4i", 0.3099, 0, 0.2275], ["Na", "8j", 0.097, 0.2455, 0.3875], ["Mo", "4i", 0.1913, 0, 0.7595], ["O", "4i", 0.0222, 0, 0.242], ["O", "4i", 0.2451, 0, 0.9659], ["O", "4i", 0.4023, 0, 0.7507], ["O", "8j", 0.1644, 0.2178, 0.6562]], "relaxed_in": "r²SCAN", "starting_structure": "a calculated one from the Open Quantum Materials Database"}, "values": {"filled_shells": {"K 3p": {"electrons_per_atom": 6.0, "centre_eV": -11.88, "lower_mark_eV": -12.0, "upper_mark_eV": -11.7}, "Mo 4d": {"electrons_per_atom": 3.4, "centre_eV": -3.82, "lower_mark_eV": -4.1, "upper_mark_eV": -3.5}, "O 2p": {"electrons_per_atom": 5.0, "centre_eV": -1.76, "lower_mark_eV": -3.9, "upper_mark_eV": -0.2}}, "shares_within_0.3_eV_of_the_valence_band_top_percent": {"O 2p": 97, "Mo 4d": 1, "the rest": 2}, "shares_within_0.3_eV_of_the_conduction_band_bottom_percent": {"Mo 4d": 58, "O 2p": 33, "the rest": 10}, "shares_of_the_highest_filled_state_percent": {"O 2p": 98, "Mo 4d": 1, "the rest": 1}, "shares_of_the_lowest_empty_state_percent": {"Mo 4d": 60, "O 2p": 29, "the rest": 11}}, "ground_state": {"method": "r²SCAN", "program": "our DFT code", "energy_above_hull_meV_per_atom": 0, "magnetic_order": "none"}, "notes_on_the_results": {"notes": ["The highest energy at which K 3p holds most of the states is −11.66 eV, and the next band begins 7.40 eV above that."]}, "run_times": {"this_property": ["Our DFT code, r²SCAN single point with density of states (20 atoms, 75 k-points, 700-point k-mesh for the density of states): 78 s on 16 vCPUs (Intel Xeon)."]}}